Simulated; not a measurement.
{"formula": "BaPd2As", "space_group": "I4_1/amd", "property": "orbital make-up of the electronic states", "method": {"name": "r²SCAN+rVV10, with Löwdin's projections of the states", "program": "our DFT code", "known_error": "In our tests on 61 crystals, our DFT code and VASP agreed within 0.05 eV on a centre and 1 point on a share nine times in ten, but another choice of orbitals often changes a share by 10 to 60% of itself, and typically moves a centre by 0.1 eV, or by 0.3 for an early metal's d and 0.7 for a metal's p."}, "notes": ["Our DFT code projects the states on free atoms' orbitals, made orthogonal by Löwdin's method, and our own script averages over energy, so counts and shares are approximate.", "A shell's centre is the mean energy of the middle 80% of its filled states, over all its element's atoms, and its marks are the means around their 10% and 90% points. Its count includes its share of the bonds, so a formally empty shell has one too.", "Energies are from the Fermi level, and states are counted down to −12 eV, or −17 for Ba 5p, As 4s and As 4p. A shell may have gaps between its marks, so its centre is a mean and needn't be a level. Weight in a distant band can pull a mark far out, and the centre too.", "Densities of states are of both spins, and are converged to about 5%, except beside narrow peaks and in dips. Those at the Fermi level are averaged over about 0.1 eV, so beside a steep edge they take in its tail.", "The rest of the states lies in shells that aren't named, such as most elements' outer s, or in no orbital, as between the atoms. Most metals' empty p shells aren't projected on, so their neighbours' counts and shares take in part of that weight.", "The empty d shell of Ba is projected on for the shares, and not for the counts.", "The d shell of Ba is wide enough to take in part of the neighbours' states, so its weight at the Fermi level can be too high.", "These states are calculated without spin–orbit coupling, which would split Ba 5p."], "values": {"filled_shells": {"Ba 5p": {"electrons_per_atom": 6.0, "centre_eV": -13.7, "lower_mark_eV": -13.8, "upper_mark_eV": -13.5}, "Pd 4d": {"electrons_per_atom": 9.4, "centre_eV": -2.71, "lower_mark_eV": -4.5, "upper_mark_eV": -1.2}, "As 4s": {"electrons_per_atom": 1.6, "centre_eV": -11.1, "lower_mark_eV": -11.6, "upper_mark_eV": -7.3}, "As 4p": {"electrons_per_atom": 4.1, "centre_eV": -2.74, "lower_mark_eV": -5.3, "upper_mark_eV": -0.4}}, "states_at_the_fermi_level_per_eV_per_atom": 0.29, "mean_states_per_eV_per_atom_in_ranges_from_the_fermi_level": {"−1.5 to 0 eV": 0.79, "−0.3 to 0 eV": 0.47, "0 to 0.3 eV": 0.22, "0 to 1.5 eV": 0.33}, "shares_at_the_fermi_level_percent": {"Pd 4d": 38, "As 4p": 37, "Ba 5d": 12, "As 4s": 1, "the rest": 13}, "states_at_the_fermi_level_per_eV_per_atom_of_its_element": {"Ba 5d": 0.13, "Pd 4d": 0.22, "As 4s": 0.006, "As 4p": 0.43}}, "structure": {"origin_choice": 2, "cell": {"a": 5.139, "c": 16.337}, "sites": [["Ba", "4a", 0, 0.75, 0.125], ["Pd", "8d", 0, 0, 0.5], ["As", "4b", 0, 0.25, 0.375]], "relaxed_in": "r²SCAN+rVV10", "starting_structure": "a calculated one from the Alexandria database"}, "ground_state": {"method": "r²SCAN+rVV10", "program": "our DFT code", "energy_above_hull_meV_per_atom": 134, "magnetic_order": "none"}, "notes_on_the_results": {"notes": ["Within 1.5 eV of the Fermi level the density of states, per eV and atom and averaged over about 0.1 eV, is highest (1.23) at −1.35 eV. Within 1.5 eV of the Fermi level it is lowest (0.19) at +0.45 eV."]}, "run_times": {"this_property": ["Our DFT code, r²SCAN+rVV10 single point with density of states, 2 runs (8 atoms, 7×7×7 k-mesh, 14×14×14 k-mesh for the density of states): 16 to 24 s each on 16 vCPUs (AMD EPYC).", "Of these, the runs added for the analysis of the shells (methods run: r²SCAN+rVV10) used 4.3 vCPU-minutes.", "Of these, the runs added for the analysis of the Fermi level (methods run: r²SCAN+rVV10) used 6.4 vCPU-minutes.", "A calculation may also rest on runs that weren't added for it."]}}